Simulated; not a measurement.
{"series": "on bare Pt(111): M(NMe₂)₄ dissociates at its bond to NMe₂", "what_changes": "the central atom M", "about": "These values are gathered from the members' own records, and the series may have further members that aren't given here. A pair of members is compared in the methods that have both. The methods disagree on it if two put it in opposite orders, each by more than any stated margin, and it's otherwise too close to tell if one is within that margin. Signs are counted likewise. A percentage is null where the mean size is within the margin. Agreement between methods doesn't show that they're right.", "quantities": [{"quantity": "the adsorption energy, in eV", "methods_and_checks": ["Plane-wave PAW DFT on slabs in the DFT code, with no zero-point terms. A learned potential proposed the structures, r²SCAN+rVV10 converged them, and any other method is a single point on those. This sort of step missed our check against measurements. Against 10 barriers from the gas to the dissociation of H₂, CH₄ and NH₃ on elemental metals, derived from experiments, r²SCAN+rVV10 was off by 0.34 eV on average (55% of their mean size), and too low in 9. Of 24 differences over 0.3 eV between those cases, r²SCAN+rVV10 had the right sign in 24, and was off by 0.26 eV (35%) on average. Most of the references are for a rigid face, where ours relaxes. That of H₂ on Ru is on the way in from the gas, where ours is a later saddle. No precursor was checked. RPBE has no dispersion term, so can put a state that dispersion binds, as it does a large adsorbed molecule, far too high. The methods' agreement is therefore also counted without it."], "members": [{"member": "Hf", "note": "Its own record lists a doubt. Its path starts with one bond already parted, for which no saddle was located.", "r²SCAN+rVV10": -4.27, "rev-vdW-DF2": -3.49, "RPBE": -0.2}, {"member": "Ti", "note": "Its own record lists a doubt. Its path starts with one bond already parted, for which no saddle was located.", "r²SCAN+rVV10": -3.57, "rev-vdW-DF2": -2.8, "RPBE": 0.64}], "agreement": {"margin": 0.03, "all methods but RPBE": {"on_each_member's_sign": {"agree": 2, "disagree": 0}, "on_each_pair's_order": {"agree": 1, "disagree": 0}}, "all methods": {"on_each_member's_sign": {"agree": 1, "disagree": 1}, "on_each_pair's_order": {"agree": 1, "disagree": 0}}, "rev-vdW-DF2 against r²SCAN+rVV10": {"on_each_member's_sign": {"agree": 2, "disagree": 0}, "on_each_pair's_order": {"agree": 1, "disagree": 0}, "mean_difference": 0.775, "mean_absolute_difference_as_percent_of_the_mean_size": 19.8, "mean_absolute_difference_in_changes_between_members_as_percent_of_their_mean_size": 1.4}, "RPBE against r²SCAN+rVV10": {"on_each_member's_sign": {"agree": 1, "disagree": 1}, "on_each_pair's_order": {"agree": 1, "disagree": 0}, "mean_difference": 4.14, "mean_absolute_difference_as_percent_of_the_mean_size": 105.6, "mean_absolute_difference_in_changes_between_members_as_percent_of_their_mean_size": 20.0}}}, {"quantity": "the reaction energy, in eV", "methods_and_checks": ["Plane-wave PAW DFT on slabs in the DFT code, with no zero-point terms. A learned potential proposed the structures, r²SCAN+rVV10 converged them, and any other method is a single point on those. This sort of step missed our check against measurements. Against 10 barriers from the gas to the dissociation of H₂, CH₄ and NH₃ on elemental metals, derived from experiments, r²SCAN+rVV10 was off by 0.34 eV on average (55% of their mean size), and too low in 9. Of 24 differences over 0.3 eV between those cases, r²SCAN+rVV10 had the right sign in 24, and was off by 0.26 eV (35%) on average. Most of the references are for a rigid face, where ours relaxes. That of H₂ on Ru is on the way in from the gas, where ours is a later saddle. No precursor was checked. RPBE has no dispersion term, so can put a state that dispersion binds, as it does a large adsorbed molecule, far too high. The methods' agreement is therefore also counted without it."], "members": [{"member": "Hf", "note": "Its own record lists a doubt.", "r²SCAN+rVV10": -3.85, "rev-vdW-DF2": -3.07, "RPBE": 0.21}, {"member": "Ti", "note": "Its own record lists a doubt.", "r²SCAN+rVV10": -3.6, "rev-vdW-DF2": -2.77, "RPBE": 0.77}], "agreement": {"margin": 0.03, "all methods but RPBE": {"on_each_member's_sign": {"agree": 2, "disagree": 0}, "on_each_pair's_order": {"agree": 1, "disagree": 0}}, "all methods": {"on_each_member's_sign": {"agree": 0, "disagree": 2}, "on_each_pair's_order": {"agree": 1, "disagree": 0}}, "rev-vdW-DF2 against r²SCAN+rVV10": {"on_each_member's_sign": {"agree": 2, "disagree": 0}, "on_each_pair's_order": {"agree": 1, "disagree": 0}, "mean_difference": 0.805, "mean_absolute_difference_as_percent_of_the_mean_size": 21.6, "mean_absolute_difference_in_changes_between_members_as_percent_of_their_mean_size": 20.0}, "RPBE against r²SCAN+rVV10": {"on_each_member's_sign": {"agree": 0, "disagree": 2}, "on_each_pair's_order": {"agree": 1, "disagree": 0}, "mean_difference": 4.21, "mean_absolute_difference_as_percent_of_the_mean_size": 113.2, "mean_absolute_difference_in_changes_between_members_as_percent_of_their_mean_size": 124.0}}}]}